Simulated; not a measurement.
{"formula": "IrPtZn2", "space_group": "P4/mmm", "property": "plasma frequency and Fermi velocity", "method": {"name": "r²SCAN", "program": "The DFT code and BoltzTraP2 26.3.1", "known_error": "In our tests on 28 metals, its plasma frequencies missed the measured ones by 13% in the median and were mostly too high, most of all in the magnets Fe and FeSn, at 1.7 and 2.6 times the measured."}, "notes": ["BoltzTraP2 interpolated the bands from 336 irreducible k-points. The sums over the Fermi surface are at 300 K, without spin–orbit coupling. The plasma frequency is Drude's, unscreened. All electrons are taken to have one mean free path λ, which isn't calculated. Correlations that make electrons heavier are left out."], "values": {"plasma_frequency_eV": 6.15, "rms_fermi_velocity_1e5_m_per_s": 9.37, "resistivity_times_mean_free_path_1e-16_ohm_m2": 12.7, "lowest_plasma_frequency_eV": 5.78, "highest_plasma_frequency_eV": 6.33, "resistivity_times_mean_free_path_along_best_axis_1e-16_ohm_m2": 11.9, "resistivity_times_mean_free_path_along_worst_axis_1e-16_ohm_m2": 14.8}, "structure": {"cell": {"a": 4.208, "c": 3.111}, "sites": [["Ir", "1a", 0, 0, 0], ["Pt", "1c", 0.5, 0.5, 0], ["Zn", "2e", 0, 0.5, 0.5]], "relaxed_in": "r²SCAN", "starting_structure": "a calculated one from the Alexandria database"}, "ground_state": {"method": "r²SCAN", "program": "dft", "energy_above_hull_meV_per_atom": 14, "magnetic_order": "none"}, "notes_on_the_results": {"notes": ["The plasma frequency is 6.33 eV in the ab plane and 5.78 along c, with a root mean square of 6.15. On their own k-mesh, these sums have 0.23 states per eV and atom at the Fermi level.", "The resistivity times λ is 11.9 × 10⁻¹⁶ Ω m² in the ab plane and 14.8 along c, with a harmonic mean of 12.7."]}, "run_times": {"this_property": ["r²SCAN single point with band energies, 3 runs (4 atoms, 784 k-points): from 8 s (bands at 336 k-points) to 11 s (bands at 135 k-points) on 4 vCPUs (AMD EPYC), summing to 29 s.", "BoltzTraP2, band interpolation and Boltzmann transport, 2 runs (4 atoms, 4 bands): 9 s (135 irreducible k-points) and 11 s (336 irreducible k-points) on 4 vCPUs (Intel Xeon).", "Together these used 3.3 vCPU-minutes."]}}